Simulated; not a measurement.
{"step": "CH2CHCCCHCHC* + O* → CHCHCCCHCHC* + OH*", "face": "Ir(100)", "about": "Part of a network of reactions for the thermal atomic layer deposition of Ir on itself. The slab was cut from the crystal at rev-vdW-DF2's lattice (a = 3.859 Å), and is 7.7 Å thick, with its lowest 60% of atoms held. In rev-vdW-DF2 its surface energy is 22% above that of the lowest face that was tried, (111). In rev-vdW-DF2's tests of this slab with Cl, CO and an adatom, a finer k-mesh than the energies' moved an energy of adsorption by up to 0.009 eV (0.5%), a wider cell (where the site was the same) by 0.02 eV (0.9%), and more held layers by 0.06 eV (3.3%), where the percentages are of those energies' mean size. This face is as it was cut. A real clean Ir(100) takes on a denser, nearly hexagonal top layer, which many adsorbates undo, and which wasn't calculated.", "method": "Plane-wave PAW DFT in our DFT code. rev-vdW-DF2 made the structures and vibrations, from starts that learned potentials proposed, and r²SCAN+rVV10, optB88-vdW and RPBE are single points on those structures. optB88-vdW is close kin to rev-vdW-DF2, so their agreement shows little, and RPBE has no dispersion, so it binds large fragments too weakly. A star marks what is adsorbed. Each fragment is alone in its cell on a clean face, where a film that grows is crowded and rough. Energies are electronic, with no zero-point energy unless they say so. The slab is Ir80, with its lowest 48 atoms held, in a cell of 1.19 nm² by 25 Å, with a dipole correction. Its k-mesh is 2×2 shifted for structures and 3×3 shifted for energies, which are extrapolated from a Gaussian smearing of 0.2 eV. Each energy had a search for lower electronic states. rev-vdW-DF2's also tested for a magnet, and the other methods have spin only where it found one. Wavenumbers are with the slab held still, so by the reduced mass the stretch of a bond to one of its atoms is too low, by up to about half where that atom is much the lighter. Reactants and products are each at their lowest found, and apart, from runs that aren't among those timed here. Atoms count as bonded within 1.22 times the sum of their covalent radii plus 0.1 Å, and hollows of different stacking aren't told apart.", "search": "The learned potential PET-MAD began 18 scans and 40 guesses with the bonds half made, and refined the lowest, which it also tried at 24 other places. Another learned potential climbed from 32 copies of the lowest tops. DFT tried 4 of the lowest paths, and a lower one may exist. Moves between sites and conformers are taken to be faster than the step. One calculator jumped between all these structures, which is the likely cause of any warning on its trajectory's energy.", "known_errors": ["Against 15 barriers of small molecules on Ru, Rh, Ir and NiAl, derived from measurements (three are those of functionals that match molecular beams, one of them RPBE), the mean absolute error was 0.41 eV (46% of the mean size) in rev-vdW-DF2, 0.50 (55%) in r²SCAN+rVV10, 0.35 (39%) in optB88-vdW and 0.16 (18%) in RPBE. On average rev-vdW-DF2 put the 7 from the gas 0.56 eV (77%) too low, the 5 splittings on the surface 0.29 eV (31%) too low and the 3 recombinations 0.28 eV (22%) too high. In rev-vdW-DF2, 29 differences between them of over 0.2 eV (0.87 on average) were 58% off, and 86% had the right sign. So rev-vdW-DF2 missed our pass mark (0.2 eV and 25%, with differences under 50% off and 85% right in sign). RPBE met it. Trends between faces are barely tested. No measured case had a halogen, a precursor or a large ligand, or was on Mo or a silicide.", "A random 162 steps were searched again on PET-MAD alone, about three times as hard and from another seed. In rev-vdW-DF2 its top was over 0.1 eV lower (about 14% of a typical barrier) in 24, and that much higher in 11. Only 10 of the lower ones were converged saddles that lead to the products, and those were at most 0.5 eV lower.", "As a test of the program alone, VASP made r²SCAN+rVV10 single points on the same structures for 1099 steps of smaller fragments without spin. Its barriers differed from our DFT code's by a mean 0.004 eV (0.6% of their mean size), and by at most 0.03."], "outcome": "The top is a saddle that was converged on DFT's forces, with a negative curvature along its mode. DFT relaxations from its two sides gave the structures before and after it. Those could stop at 0.05 eV/Å, so either may be a shelf and no true minimum.", "top_above_the_reactants_eV": {"rev-vdW-DF2": 1.1, "r²SCAN+rVV10": 1.16, "optB88-vdW": 1.17, "RPBE": 1.18, "range": "0.08 eV, 7% of their mean size (0.07 eV without RPBE)"}, "reaction_energy_eV": {"rev-vdW-DF2": -0.33, "r²SCAN+rVV10": -0.43, "optB88-vdW": -0.26, "RPBE": -0.27, "range": "0.17 eV, 53% of their mean size (0.17 eV without RPBE)", "signs": "agree"}, "rates": {"about": "By transition-state theory, at kT/h over the highest in free energy of the top and the two sides, with no tunnelling, diffusion or count of equivalent paths. Where two fragments meet, a constant is per site, and is to be multiplied by both coverages. The adsorbate's atoms vibrate harmonically on a rigid slab, with imaginary modes and those under 50 cm⁻¹ raised to that, which understates the entropy of what is loosely bound.", "°C": [200, 300, 400], "forward": {"rev-vdW-DF2_zero_point_change_to_the_top_eV": -0.16, "rev-vdW-DF2_prefactor_over_the_top_at_300_°C_per_s": "3.6e+12", "log10_rate_constant_per_s": {"rev-vdW-DF2": [2.5, 4.3, 5.6], "r²SCAN+rVV10": [1.8, 3.8, 5.1], "optB88-vdW": [1.7, 3.6, 5.0], "RPBE": [1.6, 3.6, 4.9], "range": [0.9, 0.7, 0.7], "range_without_RPBE": [0.8, 0.7, 0.6]}}, "backward": {"rev-vdW-DF2_zero_point_change_to_the_top_eV": -0.16, "rev-vdW-DF2_prefactor_over_the_top_at_300_°C_per_s": "4.3e+12", "log10_rate_constant_per_s": {"rev-vdW-DF2": [-0.9, 1.5, 3.1], "r²SCAN+rVV10": [-2.6, 0.1, 1.9], "optB88-vdW": [-1.0, 1.4, 3.1], "RPBE": [-1.2, 1.2, 2.9], "range": [1.7, 1.4, 1.2], "range_without_RPBE": [1.7, 1.4, 1.2]}}}, "in_rev-vdW-DF2": {"apart": {"CH2CHCCCHCHC*": "C to 2 Ir (×3); C to 1 Ir (×3)", "O*": "O to 2 Ir", "CHCHCCCHCHC*": "C to 2 Ir (×4); C to 1 Ir (×2)", "OH*": "O to 2 Ir"}, "along_the_path": {"before": {"eV_against_the_top_on_the_structures_mesh": -1.14, "parting_C10–H12_Å": 1.1, "forming_H12–O13_Å": 2.95, "bonded": "C to 2 Ir (×3); C to 1 Ir (×3); O to 2 Ir"}, "top": {"eV_against_the_top_on_the_structures_mesh": 0.0, "parting_C10–H12_Å": 1.38, "forming_H12–O13_Å": 1.27, "bonded": "C to 2 Ir (×3); C to 1 Ir (×4); O to 2 Ir"}, "after": {"eV_against_the_top_on_the_structures_mesh": -0.91, "parting_C10–H12_Å": 2.26, "forming_H12–O13_Å": 0.98, "bonded": "C to 3 Ir; C to 1 Ir (×3); C to 2 Ir (×3); O to 2 Ir"}}, "at_the_top": {"bonds_to_the_slab_Å": {"C1–Ir(s)": [1.91, 2.04], "C2–Ir(s)": [2.5], "C4–Ir(s)": [2.19], "C6–Ir(s)": [2.08, 2.19], "C7–Ir(s)": [2.03, 2.15], "C8–Ir(s)": [2.18], "C10–Ir(s)": [2.04], "O13–Ir(s)": [2.01, 2.04]}, "own_bonds_Å": {"C1–C2": 1.42, "C2–C4": 1.46, "C4–C6": 1.44, "C6–C7": 1.47, "C7–C8": 1.45, "C8–C10": 1.48, "C10–H12": 1.38}, "bader_charge_e": -1.4, "bader_charges_e": {"C1": -0.33, "C2": -0.07, "C4": -0.07, "C6": -0.2, "C7": -0.21, "C8": -0.07, "C10": -0.28, "O13": -0.83}, "work_function_eV": {"clean": 5.81, "with_it": 4.93}, "d_band_centre_of_the_bonded_atoms_when_clean_eV": -2.02, "largest_move_of_a_slab_atom_Å": 0.26, "wavenumbers_cm-1": "1560i 192 223 233 292 312 351 361 391 423 440 467 472 508 517 567 574 669 713 732 776 846 867 941 983 1033 1065 1132 1160 1164 1216 1281 1301 1317 1362 2931 2968 3064 3083", "structure_Å": "C1 0.00 0.00 1.29; C2 -1.16 0.19 2.08; H3 -1.55 -0.57 2.77; C4 -1.52 1.59 2.22; H5 -2.26 1.94 2.93; C6 -0.61 2.48 1.53; C7 -0.60 3.95 1.48; C8 0.48 4.71 2.08; H9 1.08 4.15 2.81; C10 0.83 6.14 1.93; H11 0.68 6.81 2.80; H12 2.20 5.98 1.87; O13 3.40 5.76 1.52; Ir(s) 0.88 -1.17 0.07; Ir(s) 0.77 1.59 0.25; Ir(s) -1.91 -1.08 0.07; Ir(s) -2.07 1.68 0.10; Ir(s) -1.97 4.41 0.06; Ir(s) 0.91 4.30 -0.02; Ir(s) 0.78 7.03 0.09; Ir(s) 3.59 7.15 0.07; Ir(s) 3.56 4.32 0.09"}}, "run_times": ["a search for a fragment's poses with the learned potential PET-MAD (92 atoms): 888 s on 16 vCPUs (AMD EPYC).", "a search for a step's saddles with the learned potential PET-MAD (93 atoms): 1,785 s on 16 vCPUs (AMD EPYC).", "rev-vdW-DF2 search for a saddle and its ends in our DFT code, with the learned potential PET-MAD choosing the steps, 2 runs (93 atoms): 554 to 969 s each on 16 vCPUs (AMD EPYC).", "rev-vdW-DF2 relaxation of a slab in our DFT code (80 atoms): 58 s on 16 vCPUs (Intel Xeon).", "rev-vdW-DF2 single point on a slab in our DFT code, with a search for lower electronic states, 3 runs (80 to 93 atoms): 29 to 641 s each on 16 vCPUs (AMD EPYC).", "r²SCAN+rVV10 single point on a slab in our DFT code, with a search for lower electronic states, 2 runs (80 to 93 atoms): 193 to 544 s each on 16 vCPUs (AMD EPYC, Intel Xeon).", "optB88-vdW single point on a slab in our DFT code, with a search for lower electronic states, 2 runs (80 to 93 atoms): 49 to 243 s each on 16 vCPUs (AMD EPYC, Intel Xeon).", "RPBE single point on a slab in our DFT code, with a search for lower electronic states, 2 runs (80 to 93 atoms): 56 to 129 s each on 16 vCPUs (AMD EPYC, Intel Xeon).", "searches for saddles and their ends with a learned potential, and not DFT (93 atoms): 13 s on one shared H100.", "rev-vdW-DF2 force constants of an adsorbate by finite differences in our DFT code, 3 runs (93 atoms): 529 to 814 s each on 16 vCPUs (AMD EPYC, Intel Xeon)."]}